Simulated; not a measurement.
{"formula": "TiFe14Al", "space_group": "Cmmm", "property": "plasma frequency and Fermi velocity", "method": {"name": "r²SCAN", "program": "The DFT code and BoltzTraP2 26.3.1", "known_error": "In our tests on 28 metals, its plasma frequencies missed the measured ones by 13% in the median and were mostly too high, most of all in the magnets Fe and FeSn, at 1.7 and 2.6 times the measured."}, "notes": ["BoltzTraP2 interpolated the bands from 3328 irreducible k-points. The sums over the Fermi surface are at 300 K, without spin–orbit coupling. The plasma frequency is Drude's, unscreened. All electrons are taken to have one mean free path λ, which isn't calculated. Correlations that make electrons heavier are left out.", "These are the figures of the magnetic order that is given, and can change much with that order.", "The remaining notes are on the crystal's structure and ground state.", "r²SCAN puts the magnetic metals Cr, Fe and Co too low in energy beside many of their compounds, so one that has been made can seem unstable, most of all where that element is among its competing phases.", "r²SCAN can give a metal moments that are too large, or that the real one lacks, and can choose the wrong order."], "structure": {"cell": {"a": 5.857, "b": 8.102, "c": 8.098}, "sites": [["Ti", "2a", 0, 0, 0], ["Fe", "2c", 0.5, 0, 0.5], ["Fe", "2d", 0, 0, 0.5], ["Fe", "4e", 0.25, 0.25, 0], ["Fe", "4f", 0.25, 0.25, 0.5], ["Fe", "8n", 0, 0.2532, 0.2495], ["Fe", "8o", 0.2483, 0, 0.2574], ["Al", "2b", 0.5, 0, 0]], "relaxed_in": "r²SCAN", "starting_structure": "a calculated one from the Alexandria database"}, "values": {"plasma_frequency_eV": 4.24, "rms_fermi_velocity_1e5_m_per_s": 4.03, "resistivity_times_mean_free_path_1e-16_ohm_m2": 12.8, "lowest_plasma_frequency_eV": 4.06, "highest_plasma_frequency_eV": 4.45, "resistivity_times_mean_free_path_along_best_axis_1e-16_ohm_m2": 11.2, "resistivity_times_mean_free_path_along_worst_axis_1e-16_ohm_m2": 14.2, "spin_polarisation_of_current_percent": 48}, "ground_state": {"method": "r²SCAN", "program": "dft", "energy_above_hull_meV_per_atom": 16, "magnetic_order": "ferrimagnetic"}, "notes_on_the_results": {"notes": ["The plasma frequency is 4.45 eV along a, 4.19 along b and 4.06 along c, with a root mean square of 4.24.", "The resistivity times λ is 11.2 × 10⁻¹⁶ Ω m² along a, 13.3 along b and 14.2 along c, with a harmonic mean of 12.8.", "The mean plasma frequency is 3.65 eV for the majority spin and 2.15 eV for the minority spin, which add in squares. In these sums the two spins have 0.18 and 0.32 states per eV and atom, with root-mean-square velocities of 5.76 and 2.56 × 10⁵ m/s. With one relaxation time, the current's spin polarisation is 48%, in favour of the majority spin."]}, "run_times": {"this_property": ["r²SCAN single point with band energies, 30 runs (16 atoms, 1,152 k-points, spin-polarised): from 62 s (bands at 247 k-points) to 1.7 min (bands at 256 k-points) on 16 vCPUs (AMD EPYC), summing to 41 min.", "BoltzTraP2, band interpolation and Boltzmann transport, 4 runs (16 atoms): from 7 s (22 bands, 78 irreducible k-points) to 18 s (24 bands, 1,232 irreducible k-points) on 4 vCPUs (Intel Xeon), summing to 49 s.", "BoltzTraP2, band interpolation and Boltzmann transport (16 atoms, 25 bands, 3,328 irreducible k-points): 60 s on 32 vCPUs (Intel Xeon).", "Together these used 11 vCPU-hours."]}}